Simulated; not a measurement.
{"formula": "TiC", "space_group": "Fm-3m", "property": "dilute substitutional solute", "of": {"solute": "Ru"}, "method": {"name": "r²SCAN supercell, relaxed in a fixed cell and corrected for its strain", "program": "dft", "known_error": "In pure non-magnetic metals, plain r²SCAN missed 22 measured heats of solution by 0.13 eV on average and up to 0.5, 32 changes of volume by 0.6 Å³ and up to 3.8, with transition metals' the worst, and 18 bindings with a vacancy by 0.07 eV and up to 0.2, and all three heats at saturation were 0.3 to 0.7 eV too high; no compound was checked."}, "notes": ["One atom of Ru took the place of one of Ti or C in a supercell of 72 atoms that repeats every 9.7 Å, and the atoms were relaxed in the fixed cell. Each of two unlike sites was calculated.", "No site between the atoms was calculated. Each relaxation kept its starting symmetry, so a lower form with less would have been missed. Zero-point motion and the entropy of vibrations are left out."], "structure": {"cell": {"a": 4.328}, "sites": [["Ti", "4a", 0, 0, 0], ["C", "4b", 0.5, 0.5, 0.5]], "relaxed_in": "r²SCAN", "starting_structure": "a measured one from the Crystallography Open Database"}, "values": {"replaces": "Ti", "heat_of_solution_from_its_element_eV": 1.45, "chemical_potential_of_the_replaced_atom_for_that_heat_from_its_element_eV": -1.96, "heat_of_solution_at_saturation_eV": 1.45, "change_of_volume_Å3_per_solute_atom": -1.5, "strongest_binding_with_a_neighbouring_vacancy_that_is_not_rare_at_that_chemical_potential_eV": 0.8, "that_vacancy_is_of": "C"}, "ground_state": {"method": "r²SCAN", "program": "dft", "energy_above_hull_meV_per_atom": 0, "magnetic_order": "none"}, "notes_on_the_results": {"notes": ["Its heat of solution on Ti is 1.45 eV, counted from hcp Ru (space group P6_3/mmc). That is for the growth of the host that favours the solute most, with a chemical potential, counted from the element at 0 K, of −1.96 eV for Ti, in equilibrium with elemental C. It would be 6.10 eV on C, in the growth that favours each. So those differences aren't site preferences. In a growth in which the host is poorest in Ti, the Ru prefers the site of Ti to that of C by 5.58 eV. In a growth in which the host is poorest in C, the Ru prefers the site of Ti to that of C by 3.71 eV. None of the compounds of Ru that were calculated would form first in that growth, so the heat at saturation is the same. The higher that is, the less dissolves.", "Relaxing moves the nearest atoms: 6 C by 0.01 Å outwards on average. By the cell's stress and the host's bulk modulus, each atom of Ru would shrink the crystal by 1.5 Å³, or 15% of a mean atom's volume. The Ru has next to no moment.", "Its binding energy with a vacancy of C at 2.16 Å is 0.80 eV, so they attract. There the Ru, which is on Ti, moves 0.13 Å away from the empty site. With other neighbours it is 0.61 eV for Ti at 3.06 Å. Each is counted from the solute and the vacancy in cells of their own, with every cell corrected for its strain. A lone vacancy takes 0.71 eV on C and 7.42 eV on Ti, in the growth for which the heat of solution is given. A kind that takes over 0.3 eV more than the cheapest is rare, and its binding doesn't count."]}, "run_times": {"this_property": ["Choice of a supercell: 4 s on 16 vCPUs (Intel Xeon).", "r²SCAN single point, 3 runs (2 atoms, 7,776 k-points): 40 to 48 s each on 4 vCPUs, summing to 2.3 min.", "r²SCAN single point, 15 runs: from 25 s (71 atoms, 3×3×3 k-mesh, spin-polarised) to 10 min (72 atoms, 6×6×6 k-mesh, spin-polarised) on 16 vCPUs, summing to 42 min.", "r²SCAN relaxation in a fixed cell, 13 runs (3×3×3 k-mesh): from 16 s (72 atoms, 5 steps) to 89 s (71 atoms, 6 steps) on 16 vCPUs (AMD EPYC), summing to 7.8 min.", "Together these used 13 vCPU-hours.", "Its runs, timed or not, include those on the perfect crystal, but not any shared ones behind its elements' energies and its competing phases."]}}